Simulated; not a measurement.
{"material": "amorphous NbTaO₅ on 4H-SiC", "family": "amorphous insulators on GaN and silicon carbide", "design": {"channel": "4H-SiC", "host": "Nb", "guest": "Ta", "share": 0.5, "nitrogen": 0}, "what": "one cell of amorphous NbTaO₅", "formula": "Nb14Ta14O70", "method": "Quenched from the melt with the learned potential PET-MAD, which also gave the vibrations, and relaxed with its cell in r²SCAN (our DFT code). The gap with vibrations is from one snapshot, so its difference from the gap at rest is noisy. A gap is at Γ. It passes over one filled level for every 20 anions, and up to as many empty ones that are spread over fewer than ten atoms. The number of empty levels that are passed over is 0 in r²SCAN, 0 in HSE06, and in dielectric-dependent PBE0 0 at rest and 1 in the snapshot. So those four gaps may not all end on the same level. With no empty level passed over in each, and the same filled ones, the gaps would be 3.56, 4.57, 5.12 and 4.93 eV. Our DFT code is version 0.2.0, and VASP is version 6.6.1, in our patched build r10. PET-MAD gives forces in two ways, as the gradient of its energy and by a quicker direct prediction, which needn't agree with it. This cell was quenched with the gradient, and the glasses in the method's own check against measurements with the direct forces. The optical permittivity is from r²SCAN in VASP.", "check_against_measurements": {"summary": "Barriers for holes were compared with 18 photoemission values from three groups, mostly of simple oxides on GaN. A change of insulator within one group's values was 0.63 eV off, against 1.03 eV for predicting no change, but among the metal oxides alone it was hardly better than predicting no change. Barriers for electrons failed the same check (1.6 eV off, no better than no change), and oxynitrides, the interface's own dipole and the other properties are unchecked.", "properties": {"barrier for holes": {"bar": "missed, with an error in a change of 0.63 eV, where 0.5 was allowed and predicting no change gives 1.03", "least_change_taken_as_resolved": "0.65 eV"}}, "failed": {"barrier for electrons": "an error in a change of 1.63 eV, against a bar of 0.50 and 1.60 for predicting no change"}}, "known_limit": "Against 12 measured cases on GaN and SiC, ten of this method's conduction edges were within about 0.8 eV, as often high as low. MgO's was about 3 eV too low, and that of an oxide of Al and Ti 1.5 eV too high. So a change in the barrier for electrons between insulators was no better than predicting none.", "caveats": ["By our own rule, a cell is partly crystallised if its cations' strongest Bragg peak is over half a perfect crystal's. Glassy ones have 0.15 to 0.4 of it, and some lie between.", "The hybrid's gaps of these glasses can miss those of real films by about 2 eV either way. Silica's is 9.9 eV against a measured 8.9 (Afanas'ev and Stesmans, 2000), and MgO's barriers on GaN are 2.3 eV for holes and 0.1 for electrons, against a measured 1.2 and 2.8 (Supardan and colleagues, 2019)."], "quench_ps": 13.8, "partly_crystallised": false, "density_g_cm3": 5.675, "optical_permittivity_zz": 4.432, "gap_ev": {"r2scan": 3.564, "hse06": 4.573, "dielectric_dependent_pbe0": 5.118, "dielectric_dependent_pbe0_with_vibrations": 5.053}, "cations": {"Nb": {"anions_around": 5.357, "median_bond_angstrom": 1.95}, "Ta": {"anions_around": 5.643, "median_bond_angstrom": 1.965}}, "largest_force_left_ev_angstrom": 0.049, "structure_from_learned_potential": {"lattice_angstrom": [[11.454, 0.0, 0.0], [0.0, 11.454, 0.0], [0.0, 0.0, 11.454]], "sites_fractional": [["O", 0.3681, 0.9001, 0.2665], ["O", 0.2033, 0.1222, 0.7388], ["O", 0.6023, 0.3068, 0.016], ["O", 0.0915, 0.591, 0.1523], ["Ta", 0.3141, 0.8752, 0.8622], ["O", 0.166, 0.1951, 0.9751], ["O", 0.3515, 0.8786, 0.7042], ["Ta", 0.0979, 0.6549, 0.52], ["O", 0.6891, 0.8237, 0.0095], ["O", 0.9692, 0.4409, 0.8173], ["Nb", 0.4636, 0.9398, 0.5896], ["O", 0.9818, 0.6287, 0.3847], ["O", 0.0675, 0.8366, 0.207], ["O", 0.3919, 0.2903, 0.9196], ["O", 0.6898, 0.5426, 0.662], ["Nb", 0.5478, 0.5771, 0.7473], ["Nb", 0.7478, 0.9901, 0.4278], ["Ta", 0.3248, 0.1762, 0.021], ["O", 0.6223, 0.2589, 0.5134], ["Ta", 0.4676, 0.4083, 0.0199], ["O", 0.0268, 0.8094, 0.5353], ["O", 0.0155, 0.1543, 0.2011], ["O", 0.9508, 0.7081, 0.7831], ["Nb", 0.3276, 0.2792, 0.2996], ["O", 0.5949, 0.719, 0.8007], ["O", 0.8485, 0.9717, 0.5535], ["O", 0.597, 0.9847, 0.479], ["O", 0.9915, 0.9923, 0.362], ["O", 0.1114, 0.6134, 0.9292], ["O", 0.9897, 0.1729, 0.8294], ["O", 0.1673, 0.348, 0.247], ["O", 0.413, 0.1022, 0.5864], ["Nb", 0.8971, 0.836, 0.6956], ["O", 0.2033, 0.7313, 0.4023], ["O", 0.6282, 0.6982, 0.2156], ["O", 0.5764, 0.9246, 0.6996], ["O", 0.7868, 0.8864, 0.7953], ["O", 0.0056, 0.9612, 0.698], ["O", 0.6492, 0.3986, 0.3127], ["O", 0.8543, 0.7123, 0.1671], ["Ta", 0.8009, 0.5757, 0.5469], ["Nb", 0.2336, 0.6261, 0.0535], ["Nb", 0.3498, 0.755, 0.3415], ["O", 0.0572, 0.1503, 0.5537], ["O", 0.3974, 0.3858, 0.3817], ["O", 0.2436, 0.1957, 0.4138], ["O", 0.2968, 0.0325, 0.9263], ["O", 0.2026, 0.987, 0.5277], ["Ta", 0.4498, 0.0376, 0.2092], ["Ta", 0.0332, 0.9816, 0.519], ["O", 0.3018, 0.7356, 0.9491], ["O", 0.5713, 0.2145, 0.7569], ["O", 0.398, 0.6074, 0.6839], ["O", 0.8085, 0.7364, 0.5874], ["O", 0.7702, 0.1435, 0.3678], ["O", 0.656, 0.0468, 0.901], ["O", 0.4548, 0.621, 0.3658], ["Ta", 0.3072, 0.4685, 0.6332], ["Nb", 0.5035, 0.2553, 0.6215], ["O", 0.309, 0.6855, 0.1883], ["O", 0.1497, 0.9005, 0.8528], ["O", 0.2907, 0.1093, 0.1765], ["Nb", 0.6782, 0.2084, 0.911], ["O", 0.8429, 0.9551, 0.146], ["O", 0.3775, 0.31, 0.1332], ["O", 0.8158, 0.4031, 0.5127], ["O", 0.7741, 0.3088, 0.8152], ["Nb", 0.921, 0.3006, 0.8951], ["O", 0.3161, 0.4986, 0.0173], ["O", 0.2173, 0.5241, 0.5098], ["O", 0.1983, 0.466, 0.7488], ["O", 0.4846, 0.4189, 0.6514], ["O", 0.4725, 0.8913, 0.9174], ["O", 0.8909, 0.3444, 0.2981], ["Ta", 0.7512, 0.3097, 0.3988], ["O", 0.5979, 0.9489, 0.2062], ["Ta", 0.6283, 0.8851, 0.8666], ["O", 0.466, 0.1601, 0.3113], ["Ta", 0.0591, 0.578, 0.7835], ["O", 0.5251, 0.5, 0.1488], ["O", 0.7696, 0.859, 0.3384], ["O", 0.0474, 0.0042, 0.0248], ["O", 0.9718, 0.5645, 0.5976], ["O", 0.7097, 0.5935, 0.4117], ["Ta", 0.5856, 0.5608, 0.2926], ["Nb", 0.9959, 0.6919, 0.2342], ["Ta", 0.7147, 0.8347, 0.1722], ["Nb", 0.1206, 0.0659, 0.8692], ["O", 0.9811, 0.3598, 0.0464], ["Nb", 0.9948, 0.9879, 0.1739], ["O", 0.1531, 0.6733, 0.674], ["O", 0.527, 0.4991, 0.8872], ["O", 0.4254, 0.8216, 0.4815], ["O", 0.8164, 0.202, 0.9968], ["Nb", 0.2192, 0.1489, 0.5715], ["O", 0.3161, 0.2983, 0.6118], ["Ta", 0.0172, 0.3122, 0.1987], ["O", 0.475, 0.094, 0.0575]]}, "structure_after_r2scan": {"lattice_angstrom": [[10.925, -0.137, -0.167], [-0.137, 11.441, 0.209], [-0.167, 0.209, 11.605]], "sites_fractional": [["O", 0.3668, 0.8966, 0.2597], ["O", 0.1819, 0.1438, 0.7254], ["O", 0.6008, 0.3055, 0.0287], ["O", 0.073, 0.579, 0.1724], ["Ta", 0.2995, 0.8731, 0.8699], ["O", 0.1325, 0.2135, 0.9429], ["O", 0.3237, 0.8713, 0.7138], ["Ta", 0.1036, 0.6518, 0.5278], ["O", 0.6977, 0.8241, 0.0075], ["O", 0.9839, 0.4158, 0.8208], ["Nb", 0.428, 0.9425, 0.5938], ["O", 0.9596, 0.6281, 0.4133], ["O", 0.0798, 0.8275, 0.1771], ["O", 0.3798, 0.2976, 0.9093], ["O", 0.7098, 0.5447, 0.6631], ["Nb", 0.5735, 0.5813, 0.7533], ["Nb", 0.7287, 0.9882, 0.4368], ["Ta", 0.2982, 0.1785, 0.9978], ["O", 0.6197, 0.269, 0.5214], ["Ta", 0.4651, 0.4079, 0.0143], ["O", 0.0551, 0.8098, 0.5556], ["O", 0.0311, 0.1516, 0.2048], ["O", 0.9638, 0.7032, 0.7746], ["Nb", 0.3493, 0.2944, 0.2912], ["O", 0.6224, 0.7203, 0.8089], ["O", 0.8654, 0.9646, 0.5376], ["O", 0.5708, 0.9821, 0.4877], ["O", 0.0328, 0.9654, 0.3499], ["O", 0.0916, 0.5985, 0.9394], ["O", 0.9462, 0.1413, 0.8265], ["O", 0.1823, 0.3581, 0.2581], ["O", 0.41, 0.1175, 0.6085], ["Nb", 0.9079, 0.8322, 0.6908], ["O", 0.1672, 0.7228, 0.3777], ["O", 0.6154, 0.6914, 0.2107], ["O", 0.5519, 0.9203, 0.7024], ["O", 0.7922, 0.8886, 0.7804], ["O", 0.0196, 0.9739, 0.6928], ["O", 0.6613, 0.399, 0.306], ["O", 0.8554, 0.7187, 0.2011], ["Ta", 0.8107, 0.5787, 0.534], ["Nb", 0.2184, 0.6182, 0.0619], ["Nb", 0.3377, 0.7569, 0.3389], ["O", 0.0635, 0.1507, 0.5155], ["O", 0.4346, 0.4172, 0.3492], ["O", 0.282, 0.2095, 0.4122], ["O", 0.2762, 0.0384, 0.9025], ["O", 0.2287, 0.9998, 0.5362], ["Ta", 0.4422, 0.0392, 0.1822], ["Ta", 0.0517, 0.9811, 0.5051], ["O", 0.2888, 0.7367, 0.9667], ["O", 0.5766, 0.2262, 0.7707], ["O", 0.4208, 0.6284, 0.6886], ["O", 0.8176, 0.7394, 0.5803], ["O", 0.7594, 0.1402, 0.3772], ["O", 0.6682, 0.0469, 0.8963], ["O", 0.4534, 0.6404, 0.3752], ["Ta", 0.3127, 0.4957, 0.6499], ["Nb", 0.5057, 0.2683, 0.6362], ["O", 0.3003, 0.673, 0.1969], ["O", 0.1242, 0.8834, 0.8609], ["O", 0.2702, 0.0821, 0.1428], ["Nb", 0.6837, 0.2086, 0.93], ["O", 0.8545, 0.9475, 0.1545], ["O", 0.3554, 0.2981, 0.1193], ["O", 0.825, 0.4079, 0.511], ["O", 0.7829, 0.3122, 0.8448], ["Nb", 0.9467, 0.2785, 0.9153], ["O", 0.3082, 0.4993, 0.0199], ["O", 0.23, 0.5334, 0.5078], ["O", 0.2142, 0.4577, 0.7723], ["O", 0.4879, 0.4337, 0.6644], ["O", 0.4694, 0.8905, 0.9166], ["O", 0.901, 0.3339, 0.3103], ["Ta", 0.7541, 0.3095, 0.4042], ["O", 0.5884, 0.9468, 0.1786], ["Ta", 0.6321, 0.8894, 0.8629], ["O", 0.4712, 0.1635, 0.2785], ["Ta", 0.0652, 0.5595, 0.7879], ["O", 0.5179, 0.4947, 0.145], ["O", 0.74, 0.8707, 0.3391], ["O", 0.0425, 0.0134, 0.0081], ["O", 0.9834, 0.5551, 0.6142], ["O", 0.6943, 0.5893, 0.4134], ["Ta", 0.5657, 0.5498, 0.2949], ["Nb", 0.01, 0.6941, 0.2563], ["Ta", 0.7093, 0.828, 0.1699], ["Nb", 0.0892, 0.0491, 0.8379], ["O", 0.9931, 0.3602, 0.0586], ["Nb", 0.015, 0.9852, 0.1604], ["O", 0.1831, 0.648, 0.6806], ["O", 0.5378, 0.5007, 0.8925], ["O", 0.3815, 0.8235, 0.4898], ["O", 0.8286, 0.1919, 0.0189], ["Nb", 0.2279, 0.1715, 0.5718], ["O", 0.3148, 0.3205, 0.6088], ["Ta", 0.0262, 0.3096, 0.2099], ["O", 0.4655, 0.1055, 0.034]]}, "run_times": ["r²SCAN and HSE06 on the channel's crystal in our DFT code (8 atoms): 8 s on 16 vCPUs (Intel Xeon).", "melt and quench of the insulator on the channel with PET-MAD, 10 runs (271 atoms): 747 to 1,619 s each on 16 vCPUs (AMD EPYC, Intel Xeon).", "r²SCAN relaxation of the stack in our DFT code, 10 runs (367 atoms): 195 to 731 s each on 16 vCPUs (AMD EPYC, Intel Xeon).", "melt, quench and vibrations of the glass with PET-MAD, on its energy's gradient, 6 runs (98 atoms): 2,170 to 2,388 s each on 4 vCPUs (Intel Xeon).", "r²SCAN relaxation of the glass in our DFT code, 6 runs (98 atoms): 150 to 991 s each on 16 vCPUs (AMD EPYC, Intel Xeon).", "levels of the glass in our DFT code, once with HSE06 and twice with dielectric-dependent PBE0, 6 runs (98 atoms): 234 to 386 s each on 16 vCPUs (AMD EPYC)."]}